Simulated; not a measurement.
{"formula": "Cs2RbRh3F12", "space_group": "R-3m", "property": "effective masses", "method": {"name": "r²SCAN without spin–orbit coupling or phonons, as the bare bands' conductivity masses, averaged over each edge's carriers at 300 K", "program": "The DFT code and BoltzTraP2 26.3.1"}, "notes": ["A carrier's mass is the harmonic mean over directions.", "The distance to the next band is the least at one k-point, among the states within 0.1 eV of the edge.", "Values are capped at 50 mₑ. A heavier mass is only rough, and the interpolation's noise can make it far too light.", "Coordinates of k are in the reciprocal axes of the conventional cell.", "The remaining notes are on the crystal's structure and ground state.", "In our tests on compounds of Rh, Ir, Pd, Pt or Au with oxygen or a halogen, the gap in r²SCAN was typically 30 to 50% narrower than HSE06's, which may itself be too wide."], "caution": "Some of these results are doubtful; see the notes after them.", "values": {"electron_mass_mₑ": 4.7, "electron_masses_by_direction_mₑ": {"in the ab plane": 3.1, "along c": "over 50"}, "electron_density_of_states_mass_mₑ": 12, "effective_density_of_conduction_states_at_300_K_per_cm3": 9.9e+20, "conduction_bottom_at": "zone-boundary point k = (0, 0, 1.5)", "distance_to_the_next_conduction_band_eV": 0.0, "hole_mass_mₑ": 10, "hole_masses_by_direction_mₑ": {"in the ab plane": 7.5, "along c": 40}, "hole_density_of_states_mass_mₑ": 14, "effective_density_of_valence_states_at_300_K_per_cm3": 1.3e+21, "valence_top_at": "zone-boundary point k = (0, 0, 1.5)", "distance_to_the_next_valence_band_eV": 0.0}, "structure": {"cell": {"a": 7.401, "c": 19.518}, "sites": [["Cs", "6c", 0, 0, 0.3818], ["Rb", "3a", 0, 0, 0], ["Rh", "9d", 0.5, 0, 0.5], ["F", "18h", 0.1346, 0.8654, 0.1488], ["F", "18h", 0.1428, 0.8572, 0.7341]], "relaxed_in": "r²SCAN", "starting_structure": "a calculated one from the Alexandria database"}, "ground_state": {"method": "r²SCAN", "program": "dft", "energy_above_hull_meV_per_atom": 0, "magnetic_order": "none"}, "notes_on_the_results": {"notes": ["Electrons, whose edge lies at the zone-boundary point k = (0, 0, 1.5): 3.12 mₑ in the ab plane and 290 along c, with a harmonic mean of 4.65. Their density-of-states mass, with all bands and valleys, is 11.6 mₑ. Two bands meet at the edge, to within 5 meV.", "The gap of these bands, 1.42 eV, is well under HSE06's with spin–orbit coupling, 3.08, but HSE06 can overstate the gaps of such compounds, so either may be the nearer."], "on_the_method": {"known_error": "We have no test on bands as narrow as its electrons' and holes', whose masses depend strongly on the functional, and whose real carriers often hop as small polarons."}}, "run_times": {"this_property": ["r²SCAN single point with band energies, 2 runs (18 atoms, 3×3×3 k-mesh): 7 s (bands at 1 k-point) and 15 s (bands at 32 k-points) on 4 vCPUs (AMD EPYC).", "r²SCAN single point with band energies, 4 runs (18 atoms, 3×3×3 k-mesh): from 8 s (bands at 52 k-points) to 24 s (bands at 320 k-points) on 16 vCPUs, summing to 62 s.", "BoltzTraP2, band interpolation and Boltzmann transport (18 atoms, 8 bands, 241 irreducible k-points): 5 s on 4 vCPUs (AMD EPYC).", "Together these used 18 vCPU-minutes."]}}